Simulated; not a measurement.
{"formula": "KY(NH2)4", "space_group": "C2/c", "property": "effective masses", "method": {"name": "r²SCAN without spin–orbit coupling or phonons, as the bare bands' conductivity masses, averaged over each edge's carriers at 300 K", "program": "The DFT code and BoltzTraP2 26.3.1", "known_error": "We have no test on bands as narrow as its holes', whose masses depend strongly on the functional, and whose real carriers often hop as small polarons, while in our tests the electrons' masses of 12 semiconductors were 8% off HSE06's."}, "notes": ["A carrier's mass is the harmonic mean over directions.", "The distance to the next band is the least at one k-point, among the states within 0.1 eV of the edge.", "Coordinates of k are in the reciprocal axes of the conventional cell.", "The remaining notes are on the crystal's structure and ground state.", "The gap in r²SCAN is typically 20 to 30% too narrow, by our tests."], "structure": {"cell": {"a": 7.233, "b": 16.556, "c": 5.931, "beta": 120.32}, "sites": [["K", "4e", 0, 0.1945, 0.25], ["Y", "4e", 0, 0.434, 0.25], ["N", "8f", 0.2137, 0.4544, 0.7115], ["N", "8f", 0.2115, 0.3349, 0.2036], ["H", "8f", 0.1355, 0.0224, 0.2051], ["H", "8f", 0.1406, 0.1483, 0.7607], ["H", "8f", 0.1488, 0.3059, 0.0282], ["H", "8f", 0.216, 0.416, 0.8477]], "relaxed_in": "r²SCAN", "starting_structure": "a calculated one from the Materials Project"}, "values": {"electron_mass_mₑ": 0.5, "electron_masses_by_direction_mₑ": {"along b": 0.48, "at 13° from a": 0.5, "at 13° from the normal to the ab plane": 0.53}, "electron_density_of_states_mass_mₑ": 0.49, "effective_density_of_conduction_states_at_300_K_per_cm3": 8.7e+18, "conduction_bottom_at": "Γ", "distance_to_the_next_conduction_band_eV": 1.34, "hole_mass_mₑ": 6.8, "hole_masses_by_direction_mₑ": {"at 4° from c": 3.6, "at 4° from the normal to the bc plane": 9.1, "along b": 18}, "hole_density_of_states_mass_mₑ": 12, "effective_density_of_valence_states_at_300_K_per_cm3": 1e+21, "valence_top_at": "near k = (0.53, 1, −0.22)", "distance_to_the_next_valence_band_eV": 0.0}, "ground_state": {"method": "r²SCAN", "program": "dft", "energy_above_hull_meV_per_atom": 0, "magnetic_order": "none"}, "run_times": {"this_property": ["r²SCAN single point with band energies, 5 runs (28 atoms, 40 k-points): from 7 s (bands at 64 k-points) to 19 s (bands at 293 k-points) on 16 vCPUs (AMD EPYC), summing to 68 s.", "r²SCAN single point with band energies (28 atoms, 40 k-points, bands at 1 k-point): 13 s on 4 vCPUs (AMD EPYC).", "BoltzTraP2, band interpolation and Boltzmann transport (28 atoms, 6 bands, 587 irreducible k-points): 5 s on 4 vCPUs (AMD EPYC).", "Together these used 19 vCPU-minutes."]}}